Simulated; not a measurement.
{"series": "Wet etching of VO(OH)₂–OVO(OH)₂, with 3 further water molecules", "what_changes": "the etchant", "about": "These values are gathered from the members' own records, and the series may have further members that aren't given here. A pair of members is compared in the methods that have both. The methods disagree on it if two put it in opposite orders, each by more than any stated margin, and it's otherwise too close to tell if one is within that margin. Signs are counted likewise. A percentage is null where the mean size is within the margin. Agreement between methods doesn't show that they're right.", "quantities": [{"quantity": "the free-energy barrier at 25 °C, in kJ/mol, as the largest rise from the separate reactants, their complex or an intermediate", "methods_and_checks": ["Each cluster is a free molecule, whose name gives the bond that breaks after a dash, or as atoms 1 and 2 of its SMILES, and one step's rate isn't a film's etch rate. The functionals' values are def2-TZVPD single points by PySCF 2.15.1, in SMD water unless another continuum is named, on B3LYP-D4's structures, which a learned potential proposed, and with B3LYP-D4's vibrations. Any CCSD(T) is Psi4 1.11's DLPNO, with MP2's correction to the basis limit and ωB97M-V's solvation. The separate reactants are the cluster alone, and the etchant with its waters, each at 1 mol/L but for water, which is pure. Every method's barrier is along the path whose top is the lowest found by ωB97M-V, though it may start from a minimum beside that path, and every method's highest free energy is on that same path, which needn't be the lowest by the other methods. These calculations missed their check against measurements. ωB97M-V's barriers are 13 kJ/mol (17%) off on average for molecules in water, and order 49 of 53 clearly different pairs rightly, but its differences are about as far off as the measured ones are large. Against films' etch rates it's 27 kJ/mol (30%) off for Si, Ge and their compounds, and 44 (54%) too low for metals' oxides. It orders only 24 of 35 clear pairs of films rightly, and wrongly makes nitride faster than silica in dilute HF, and Ge slower than Si in H₂O₂.", "A metal starts with at most four neighbours here, fewer than it has in many solids, and so may react far more easily than its film. Its levels include its uptake of water, which is taken to be fast, so they aren't like for like with a nonmetal's. It can take up only the case's own few waters, which it shares with any second metal, so it may still have too few.", {"for": ["OH⁻", "H₃O⁺ (hydrolysis)"], "about": "Water's own path also runs in such a bath, so a barrier above water's doesn't mean that this etchant slows the step."}, {"for": ["HF with H₃O⁺", "HCl"], "about": "The etchant's parts start together, and the cost of bringing them together from a dilute bath is left out."}], "members": [{"member": "water", "note": "Hydrolysis. Its record lists a doubt.", "ωB97M-V": 44.9, "PBE0-D3(BJ)": 56.1, "r²SCAN-D4": 48.3, "LC-ωPBE-D3(BJ)": 46.1, "ωB97M-V in C-PCM": 50.4}, {"member": "OH⁻", "note": "Hydrolysis. Its record lists a doubt.", "ωB97M-V": 40.1, "PBE0-D3(BJ)": 49.4, "r²SCAN-D4": 45.2, "LC-ωPBE-D3(BJ)": 39.5, "ωB97M-V in C-PCM": 35.5}, {"member": "H₃O⁺ (hydrolysis)", "note": "Hydrolysis. Its record lists a doubt.", "ωB97M-V": 66.0, "PBE0-D3(BJ)": 77.2, "r²SCAN-D4": 76.5, "LC-ωPBE-D3(BJ)": 67.0, "ωB97M-V in C-PCM": 78.9}, {"member": "HF", "note": "Binding first. Its record lists a doubt.", "ωB97M-V": 43.8, "PBE0-D3(BJ)": 57.8, "r²SCAN-D4": 52.6, "LC-ωPBE-D3(BJ)": 44.0, "ωB97M-V in C-PCM": 67.9}, {"member": "F⁻", "note": "Binding first. Its record lists a doubt.", "ωB97M-V": 41.3, "PBE0-D3(BJ)": 57.0, "LC-ωPBE-D3(BJ)": 40.5}, {"member": "HF₂⁻", "note": "Binding first. Its record lists a doubt.", "ωB97M-V": 38.4, "PBE0-D3(BJ)": 43.0, "r²SCAN-D4": 32.5, "LC-ωPBE-D3(BJ)": 45.7, "ωB97M-V in C-PCM": 33.5}, {"member": "HF with H₃O⁺", "note": "Binding first. Its zero leaves out the coming together of HF and H₃O⁺ from a dilute bath, whose free energy is +21 kJ/mol by ωB97M-V at 1 mol/L, from three waters round each. Its record lists a doubt.", "ωB97M-V": 43.7, "PBE0-D3(BJ)": 55.7, "r²SCAN-D4": 48.6, "LC-ωPBE-D3(BJ)": 46.0, "ωB97M-V in C-PCM": 50.0}, {"member": "H₃PO₄", "note": "Binding first. Its record lists a doubt.", "ωB97M-V": 49.2, "PBE0-D3(BJ)": 57.4, "r²SCAN-D4": 51.9, "LC-ωPBE-D3(BJ)": 45.5, "ωB97M-V in C-PCM": 52.5}, {"member": "HCl", "note": "Binding first. Its zero leaves out the coming together of Cl⁻ and H₃O⁺ from a dilute bath, whose free energy is +22 kJ/mol by ωB97M-V at 1 mol/L, from three waters round each. Its record lists a doubt.", "ωB97M-V": 47.7, "PBE0-D3(BJ)": 55.1, "r²SCAN-D4": 55.8, "LC-ωPBE-D3(BJ)": 50.3, "ωB97M-V in C-PCM": 52.1}, {"member": "H₂O₂, keeping its O–O bond", "note": "Binding first. Its record lists a doubt.", "ωB97M-V": 42.5, "PBE0-D3(BJ)": 54.8, "r²SCAN-D4": 47.1, "LC-ωPBE-D3(BJ)": 41.1, "ωB97M-V in C-PCM": 51.4}]}, {"quantity": "the path's highest free energy above the separate reactants at 25 °C, in kJ/mol", "methods_and_checks": ["Each cluster is a free molecule, whose name gives the bond that breaks after a dash, or as atoms 1 and 2 of its SMILES, and one step's rate isn't a film's etch rate. The functionals' values are def2-TZVPD single points by PySCF 2.15.1, in SMD water unless another continuum is named, on B3LYP-D4's structures, which a learned potential proposed, and with B3LYP-D4's vibrations. Any CCSD(T) is Psi4 1.11's DLPNO, with MP2's correction to the basis limit and ωB97M-V's solvation. The separate reactants are the cluster alone, and the etchant with its waters, each at 1 mol/L but for water, which is pure. Every method's barrier is along the path whose top is the lowest found by ωB97M-V, though it may start from a minimum beside that path, and every method's highest free energy is on that same path, which needn't be the lowest by the other methods. These calculations missed their check against measurements. ωB97M-V's barriers are 13 kJ/mol (17%) off on average for molecules in water, and order 49 of 53 clearly different pairs rightly, but its differences are about as far off as the measured ones are large. Against films' etch rates it's 27 kJ/mol (30%) off for Si, Ge and their compounds, and 44 (54%) too low for metals' oxides. It orders only 24 of 35 clear pairs of films rightly, and wrongly makes nitride faster than silica in dilute HF, and Ge slower than Si in H₂O₂.", "A metal starts with at most four neighbours here, fewer than it has in many solids, and so may react far more easily than its film. Its levels include its uptake of water, which is taken to be fast, so they aren't like for like with a nonmetal's. It can take up only the case's own few waters, which it shares with any second metal, so it may still have too few.", {"for": ["OH⁻", "H₃O⁺ (hydrolysis)"], "about": "Water's own path also runs in such a bath, so a barrier above water's doesn't mean that this etchant slows the step."}, {"for": ["HF with H₃O⁺", "HCl"], "about": "The etchant's parts start together, and the cost of bringing them together from a dilute bath is left out."}], "members": [{"member": "water", "ωB97M-V": 44.9, "PBE0-D3(BJ)": 56.1, "r²SCAN-D4": 48.3, "LC-ωPBE-D3(BJ)": 46.1, "ωB97M-V in C-PCM": 50.4}, {"member": "OH⁻", "ωB97M-V": -23.4, "PBE0-D3(BJ)": -20.7, "r²SCAN-D4": -27.7, "LC-ωPBE-D3(BJ)": -16.2, "ωB97M-V in C-PCM": -32.3}, {"member": "H₃O⁺ (hydrolysis)", "ωB97M-V": 66.0, "PBE0-D3(BJ)": 77.2, "r²SCAN-D4": 76.5, "LC-ωPBE-D3(BJ)": 67.0, "ωB97M-V in C-PCM": 78.9}, {"member": "HF", "ωB97M-V": 43.8, "PBE0-D3(BJ)": 48.8, "r²SCAN-D4": 43.2, "LC-ωPBE-D3(BJ)": 43.1, "ωB97M-V in C-PCM": 67.9}, {"member": "F⁻", "ωB97M-V": 30.4, "PBE0-D3(BJ)": 26.9, "LC-ωPBE-D3(BJ)": 37.2, "ωB97M-V in C-PCM": 25.8}, {"member": "HF₂⁻", "ωB97M-V": 38.4, "PBE0-D3(BJ)": 43.0, "r²SCAN-D4": 26.7, "LC-ωPBE-D3(BJ)": 45.7, "ωB97M-V in C-PCM": 33.5}, {"member": "HF with H₃O⁺", "ωB97M-V": 43.7, "PBE0-D3(BJ)": 55.3, "r²SCAN-D4": 48.6, "LC-ωPBE-D3(BJ)": 46.0, "ωB97M-V in C-PCM": 50.0}, {"member": "H₃PO₄", "ωB97M-V": 49.2, "PBE0-D3(BJ)": 46.3, "r²SCAN-D4": 44.2, "LC-ωPBE-D3(BJ)": 44.8, "ωB97M-V in C-PCM": 52.5}, {"member": "HCl", "ωB97M-V": 47.7, "PBE0-D3(BJ)": 49.1, "r²SCAN-D4": 50.9, "LC-ωPBE-D3(BJ)": 50.3, "ωB97M-V in C-PCM": 52.1}, {"member": "H₂O₂, keeping its O–O bond", "ωB97M-V": 42.5, "PBE0-D3(BJ)": 36.9, "r²SCAN-D4": 35.6, "LC-ωPBE-D3(BJ)": 41.1, "ωB97M-V in C-PCM": 51.4}]}, {"quantity": "the free energy of the whole reaction with the neutral reagent, between separate molecules with no explicit water at 25 °C, in kJ/mol", "methods_and_checks": ["Each cluster is a free molecule, whose name gives the bond that breaks after a dash, or as atoms 1 and 2 of its SMILES, and one step's rate isn't a film's etch rate. The functionals' values are def2-TZVPD single points by PySCF 2.15.1, in SMD water unless another continuum is named, on B3LYP-D4's structures, which a learned potential proposed, and with B3LYP-D4's vibrations. Any CCSD(T) is Psi4 1.11's DLPNO, with MP2's correction to the basis limit and ωB97M-V's solvation. The separate reactants are the cluster alone, and the etchant with its waters, each at 1 mol/L but for water, which is pure.", "Against eight measured equilibria, ωB97M-V's net reactions are 28 kJ/mol (109%) too favourable for the four in which HF replaces a borate's OH, and 6 (47%) off on average for the rest.", {"for": ["HF"], "about": "Against the NBS tables (Wagman et al., J. Phys. Chem. Ref. Data 11, Suppl. 2, 1982), ωB97M-V in SMD hydrates a lone HF 14 kJ/mol (43%) too weakly, and a water 4 kJ/mol (16%) too strongly, which by itself makes the side with HF too high."}], "members": [{"member": "water", "ωB97M-V": 3.1, "PBE0-D3(BJ)": 6.6, "r²SCAN-D4": 6.1, "LC-ωPBE-D3(BJ)": 4.8, "CCSD(T)": 17.9, "ωB97M-V in C-PCM": 2.6}, {"member": "HF", "ωB97M-V": -22.8, "PBE0-D3(BJ)": -17.9, "r²SCAN-D4": -22.4, "LC-ωPBE-D3(BJ)": -24.2, "CCSD(T)": -8.3, "ωB97M-V in C-PCM": -19.0}, {"member": "H₃PO₄", "ωB97M-V": 4.7, "PBE0-D3(BJ)": 7.1, "r²SCAN-D4": 9.0, "LC-ωPBE-D3(BJ)": 2.9, "CCSD(T)": 5.7, "ωB97M-V in C-PCM": 7.9}, {"member": "HCl", "ωB97M-V": -18.6, "PBE0-D3(BJ)": -19.4, "r²SCAN-D4": -17.3, "LC-ωPBE-D3(BJ)": -15.0, "CCSD(T)": -12.7, "ωB97M-V in C-PCM": -13.0}, {"member": "H₂O₂, keeping its O–O bond", "ωB97M-V": 6.6, "PBE0-D3(BJ)": 9.0, "r²SCAN-D4": -0.6, "LC-ωPBE-D3(BJ)": 10.3, "CCSD(T)": 17.0, "ωB97M-V in C-PCM": 5.4}], "agreement": {"margin": 4.0, "all methods": {"on_each_member's_sign": {"agree": 2, "disagree": 0, "too_close_to_tell": 3}, "on_each_pair's_order": {"agree": 6, "disagree": 4}}, "PBE0-D3(BJ) against ωB97M-V": {"on_each_member's_sign": {"agree": 4, "disagree": 0, "too_close_to_tell": 1}, "on_each_pair's_order": {"agree": 6, "disagree": 0, "too_close_to_tell": 4}, "mean_difference": 2.48, "mean_absolute_difference_as_percent_of_the_mean_size": 25.1, "mean_absolute_difference_in_changes_between_members_as_percent_of_their_mean_size": 15.2}, "r²SCAN-D4 against ωB97M-V": {"on_each_member's_sign": {"agree": 3, "disagree": 0, "too_close_to_tell": 2}, "on_each_pair's_order": {"agree": 7, "disagree": 0, "too_close_to_tell": 3}, "mean_difference": 0.36, "mean_absolute_difference_as_percent_of_the_mean_size": 29.0, "mean_absolute_difference_in_changes_between_members_as_percent_of_their_mean_size": 31.2}, "LC-ωPBE-D3(BJ) against ωB97M-V": {"on_each_member's_sign": {"agree": 3, "disagree": 0, "too_close_to_tell": 2}, "on_each_pair's_order": {"agree": 7, "disagree": 0, "too_close_to_tell": 3}, "mean_difference": 1.16, "mean_absolute_difference_as_percent_of_the_mean_size": 21.9, "mean_absolute_difference_in_changes_between_members_as_percent_of_their_mean_size": 19.5}, "CCSD(T) against ωB97M-V": {"on_each_member's_sign": {"agree": 4, "disagree": 0, "too_close_to_tell": 1}, "on_each_pair's_order": {"agree": 6, "disagree": 1, "too_close_to_tell": 3}, "mean_difference": 9.32, "mean_absolute_difference_as_percent_of_the_mean_size": 83.5, "mean_absolute_difference_in_changes_between_members_as_percent_of_their_mean_size": 44.1}, "ωB97M-V in C-PCM against ωB97M-V": {"on_each_member's_sign": {"agree": 4, "disagree": 0, "too_close_to_tell": 1}, "on_each_pair's_order": {"agree": 7, "disagree": 0, "too_close_to_tell": 3}, "mean_difference": 2.18, "mean_absolute_difference_as_percent_of_the_mean_size": 25.6, "mean_absolute_difference_in_changes_between_members_as_percent_of_their_mean_size": 21.8}}}]}